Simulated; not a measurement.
{"formula": "NiCo8S8", "space_group": "Fm-3m", "property": "altermagnetism and spin splitting", "method": {"name": "r²SCAN", "program": "dft", "known_error": "Its classing of a given order agreed with a second analysis for all 137 antiferromagnets in our tests, so it is as sure as the calculated order and structure."}, "caution": "The crystal's structure or ground state is in some doubt; see the notes after the results.", "values": {"is_altermagnet": false, "largest_spin_moment_within_a_sphere_μB": 0.48}, "structure": {"cell": {"a": 9.811}, "sites": [["Ni", "4a", 0, 0, 0], ["Co", "32f", 0.3737, 0.3737, 0.3737], ["S", "8c", 0.25, 0.25, 0.25], ["S", "24e", 0.2427, 0, 0]], "relaxed_in": "r²SCAN", "starting_structure": "a calculated one from the Open Quantum Materials Database"}, "ground_state": {"method": "r²SCAN", "program": "dft", "energy_above_hull_meV_per_atom": 65, "magnetic_order": "antiferromagnetic", "kind_of_order_is_decided_in_this_method": false}, "notes_on_the_results": {"notes": ["In the calculated order, spins are opposed in 1/3 of the Co–Co pairs at 2.48 Å and in 2/3 at 3.43 Å. The real crystal's pattern can be another.", "It isn't an altermagnet, since an inversion takes one spin's atoms to the other's, which makes the two spins' bands the same at every k-point. None of the orders that were searched is one.", "The remaining notes are on the crystal's structure and ground state.", "The magnetic order is undecided, since the lowest states are too close to rank with confidence. DFT often gives a metal weak moments that the real one lacks, so this one's may not be real."]}}